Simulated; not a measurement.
{"film": "amorphous Ga–Zn oxide (Ga:Zn = 1:1)", "defect": "one H in an oxygen vacancy", "method": "Plane-wave PAW DFT in VASP 6.6.1, with the potentials In_d, Ga_d_GW, Zn, O and H, at 450 eV, in a periodic amorphous cell of about 72 metal atoms, made self-consistent at the one k-point (¼, ¼, ¼). Each run begins with a rough one in PBEsol, which in a charged cell gives a BRMIX warning, as it starts from neutral atoms. Every run is a single point at a structure that r²SCAN relaxed in our DFT code, in a cell that a learned potential had quenched. A defect's structure is a minimum from a search about one site. It needn't be the lowest there, nor its charge the stable one. The cell has one defect for about 100 O, and a uniform background cancels any charge. Its O are matched to the perfect film's by the least movement, which also names any vacant site, and a distance from the defect is from the nearest of that site and its H. r²SCAN and LAK are meta-GGAs, and HSE06 is a screened hybrid. A quadrupole coupling, as NMR sees it, is C_Q = eQV_zz/h, where V_zz is the largest principal value in size of the electric field gradient at the nucleus, with the atoms at rest and no spin. η is that tensor's asymmetry, from 0 to 1, and near 1 the sign of C_Q means little. Q is 2.85783 for ²H, −25.58 for ¹⁷O, 772 for ¹¹⁵In, 107 for ⁷¹Ga and 122 for ⁶⁷Zn, in mb (Pyykkö, Mol. Phys. 116, 1328, 2018), the last good to 8%. The cores are frozen, so their polarisation is left out. The atoms described are any H, any hydroxyl's O, the nearest metal to any H on metal and, where electrons are trapped, the nearby metal or pair of metals whose spheres gain most s electrons in r²SCAN. Beside an H, those must also match the metals that hold the electrons in our DFT code. If that leaves no O or no metal, the most changed one is added, which is that within 4 Å whose 1s level the defect moves most, up or down. In, Ga and Zn count as bonded to O within 2.65, 2.35 and 2.5 Å, and to H within 2.45, 2.2 and 2.25, and H to O within 1.3.", "film's_making": "The film is modelled by 8 cubic, periodic and stoichiometric cells of 162 atoms, with no surface and no hydrogen of their own. A learned potential cooled each from a melt, at 10 K/ps from 1,900 to 700 K, at no pressure. r²SCAN relaxed the cells to zero pressure, though a cube keeps a shear stress of about 1 GPa, and aged them: it put a vacancy (neutral, and +2) or a proton at each O, or a hydride beside each metal atom, relaxed, undid that and relaxed again, and kept any form that was over 0.04 eV lower with no O–O or metal–metal bond. A wider search can still find lower ones. A sputtered or ALD film isn't made so, and its structure may differ.", "known_errors": "Against PySCF's r²SCAN with all electrons in 11 small molecules, the gradients at In, Ga and Zn were on average 10 to 12% too small with the usual potentials, and 2 to 4% with semicore ones, which free the next s and p shells. With either they were about 4% too small at O, and 3% too large at H. In four cells of amorphous InGaZnO₄, semicore potentials raised In's by 10%, Ga's by 9% and Zn's by 4%. No value here is corrected for that. In five defects' cells with the usual potentials, a cutoff of 600 eV or four k-points moved an element's in r²SCAN by under 1% on average. No larger cell was tried, and no second code has repeated a film.", "lab_check": "Against seven measured couplings of Zn, Ga and O in crystalline oxides and hydroxides, r²SCAN's median miss was 20%, which misses our bar of 15%, LAK's 20% and HSE06's 18%. r²SCAN's were 20 to 26% too small at three Ga, 43% at the one Zn, and up to 17% too large at three O. With semicore potentials, which we tried afterwards, its median miss was 18%. We found none at In or H, or in a film.", "series": "Quadrupole couplings: single H atoms in oxygen vacancies in amorphous Ga–Zn oxide (Ga:Zn = 1:1)", "cell": {"name": "cell 2, site 98", "atoms_with_no_defect": "Ga36 Zn36 O90", "side_Å": 12.53, "film's_density_g/cm³": 5.17}, "charge": "−1", "hydrogen_is": "H on metal", "metals_about_the_vacant_site_in_the_perfect_film": "Ga2Zn2", "atoms_within_4_Å_of_the_defect_or_described_below,_by_their_numbers_in_this_cell,_xyz_in_Å": "the vacant site: 3.22 -2.08 -1.05; H 161: 0.00 0.00 0.00; Ga 35: 3.13 -1.46 0.14; Zn 51: -0.31 -0.07 1.61; Zn 60: 1.30 0.66 -0.80; O 112: 1.49 -1.85 -0.68; Zn 42: 4.57 -3.21 -0.59; Zn 47: 1.85 -1.89 -2.64; O 118: -2.13 0.56 1.33; O 83: -2.03 0.81 -1.52; O 146: 0.49 2.43 -1.06; O 85: -1.84 -2.07 -0.06; O 84: 2.98 0.44 0.14; O 141: 2.49 0.13 -2.62; Ga 13: -2.80 -0.34 -0.18; Zn 44: -0.93 -0.29 -2.76; Ga 6: -0.17 -2.80 -0.90; O 125: 3.37 -5.03 -0.96; O 136: 2.22 -3.64 -3.41; O 92: 0.96 0.73 2.80; Ga 5: -1.30 2.52 -1.22; O 96: 5.74 -0.26 -1.30; O 89: 2.64 -1.95 2.02; O 99: 5.98 -3.29 -1.95; O 73: -0.59 -1.84 2.55; Zn 61: 4.43 0.60 -2.40; O 75: -0.16 -1.95 -2.63; O 153: 5.18 -3.88 1.20; Ga 33: 3.01 -5.28 -2.77; Zn 63: 0.92 -3.01 2.02; Zn 37: -5.72 -1.59 -2.16; Ga 15: 4.29 -2.89 2.49; O 157: 0.38 -4.07 0.52; Zn 62: 1.80 -5.42 0.11; Zn 57: -2.40 -2.59 1.85", "about_this_form": ["A wider search in r²SCAN has since found a lower form at this site and charge.", "Its H is bonded as at charge +1, and metals nearby trap the two further electrons. Except in Ga-rich films with no In, such forms nearly always lie over their site's form at +1 in HSE06, even with the Fermi level at the conduction edge."], "nuclei": [{"nucleus": "²H of atom 161", "is": "an H on metal", "neighbours_(and_how_many_O_each_metal_has)": "Zn at 1.64 Å (3 O), Zn at 1.66 Å (3 O); nearest O at 2.47 and 2.57 Å", "C_Q_MHz": {"r²SCAN": 0.072, "LAK": 0.074, "HSE06": 0.075}, "η": {"r²SCAN": 0.36, "LAK": 0.37, "HSE06": 0.37}}, {"nucleus": "¹⁷O of atom 112", "is": "the most changed O within 4 Å", "neighbours_(and_how_many_O_each_metal_has)": "Ga at 1.88 Å (3 O), Ga at 1.92 Å (5 O), Zn at 1.99 Å (4 O)", "from_the_defect_Å": 1.79, "in_the_perfect_film": "Ga at 1.90 Å (4 O), Zn at 2.01 Å (4 O), Zn at 2.07 Å (4 O), Ga at 2.11 Å (5 O)", "moved_from_there_Å": 1.47, "in_the_perfect_film_in_r²SCAN": {"C_Q_MHz": 1.8, "η": 0.61}, "C_Q_MHz": {"r²SCAN": 4.29, "LAK": 4.11, "HSE06": 4.42}, "η": {"r²SCAN": 0.92, "LAK": 0.93, "HSE06": 0.91}}, {"nucleus": "⁶⁷Zn of atom 51", "is": "the nearest metal to an H on metal", "neighbours": "O at 1.91, 1.94 and 2.03 Å; H at 1.64 Å; nearest metal Zn at 2.99 Å", "from_the_defect_Å": 1.64, "in_the_perfect_film": "O at 1.92, 1.93, 2.01 and 2.02 Å; nearest metal Zn at 3.04 Å", "moved_from_there_Å": 0.11, "in_the_perfect_film_in_r²SCAN": {"C_Q_MHz": -12.2, "η": 0.67}, "C_Q_MHz": {"r²SCAN": 16.4, "LAK": 16.7, "HSE06": 16.9}, "η": {"r²SCAN": 0.82, "LAK": 0.81, "HSE06": 0.83}}, {"nucleus": "⁷¹Ga of atom 35", "is": "a metal with a share of the trapped electrons", "neighbours": "O at 1.88, 1.91 and 2.00 Å; nearest metal Zn at 2.38 Å", "from_the_defect_Å": 1.34, "in_the_perfect_film": "O at 1.80, 1.85, 1.86 and 1.90 Å; nearest metal Zn at 2.66 Å", "moved_from_there_Å": 0.69, "s_electrons_gained_in_r²SCAN": 0.14, "in_the_perfect_film_in_r²SCAN": {"C_Q_MHz": 14.5, "η": 0.65}, "C_Q_MHz": {"r²SCAN": -26.0, "LAK": -27.4, "HSE06": -27.6}, "η": {"r²SCAN": 0.55, "LAK": 0.53, "HSE06": 0.52}}, {"nucleus": "⁶⁷Zn of atom 42", "is": "a metal with a share of the trapped electrons", "neighbours": "O at 1.96, 2.01 and 2.21 Å; nearest metal Ga at 2.38 Å", "from_the_defect_Å": 1.82, "in_the_perfect_film": "O at 1.89, 1.94, 1.95 and 2.11 Å; nearest metal Zn at 3.08 Å", "moved_from_there_Å": 0.29, "s_electrons_gained_in_r²SCAN": 0.09, "in_the_perfect_film_in_r²SCAN": {"C_Q_MHz": 19.4, "η": 0.41}, "C_Q_MHz": {"r²SCAN": 20.8, "LAK": 21.4, "HSE06": 22.2}, "η": {"r²SCAN": 0.71, "LAK": 0.73, "HSE06": 0.74}}], "other_atoms_within_4_Å": {"columns": "the atom (and its neighbours), its distance from the defect in Å, C_Q in MHz in the perfect film in r²SCAN, the same here in r²SCAN, LAK and HSE06, and η here in r²SCAN", "rows": ["Zn 60 (3 O and 1 H, was 4 O) 1.66 -22.9 25.0 25.7 25.6 0.69", "Zn 47 (4 O) 2.11 23.6 -16.6 -16.8 -17.0 0.57", "O 118 (Ga2Zn) 2.57 4.42 4.35 4.13 4.48 0.47", "O 83 (Ga2Zn2) 2.66 3.03 2.74 2.63 2.80 0.68", "O 146 (GaZn2) 2.69 5.01 4.77 4.44 4.93 0.55", "O 85 (Ga2Zn2) 2.77 2.90 -3.13 -3.04 -3.25 0.56", "O 84 (Ga2Zn) 2.79 -4.69 4.73 4.46 4.87 0.92", "O 141 (GaZn3) 2.81 -1.40 2.57 2.41 2.66 0.37", "Ga 13 (5 O) 2.83 -20.5 -21.6 -21.8 -22.5 0.30", "Zn 44 (4 O) 2.92 -24.9 -29.3 -29.5 -30.7 0.55", "Ga 6 (5 O) 2.95 -15.0 21.0 21.1 21.8 0.26", "O 125 (GaZn3) 2.96 2.89 2.73 2.64 2.81 0.41", "O 136 (GaZn3) 3.00 3.35 3.73 3.60 3.83 0.62", "O 92 (GaZn2) 3.05 5.02 4.69 4.34 4.88 0.51", "Ga 5 (4 O) 3.09 -12.5 -13.8 -13.8 -14.6 0.41", "O 96 (GaZn2) 3.11 4.44 4.64 4.41 4.81 0.84", "O 89 (Ga2Zn2) 3.12 2.25 -1.95 -1.83 -1.97 0.65", "O 99 (GaZn2) 3.14 4.29 4.87 4.52 5.04 0.59", "O 73 (Zn4) 3.20 0.96 0.92 0.91 0.90 0.80", "Zn 61 (4 O) 3.23 -23.2 20.5 20.9 20.6 0.85", "O 75 (GaZn2) 3.27 5.30 4.04 3.82 4.09 0.41", "O 153 (GaZn2) 3.48 5.15 4.31 4.12 4.43 0.54", "Ga 33 (4 O) 3.64 -16.6 -16.9 -17.1 -17.5 0.86", "Zn 63 (4 O) 3.74 -17.5 16.0 16.3 16.4 0.69", "Zn 37 (4 O) 3.78 20.7 17.0 17.2 17.3 0.70", "Ga 15 (5 O) 3.79 23.3 21.0 21.2 21.7 0.16", "O 157 (GaZn3, was GaZn2) 3.81 4.68 2.13 1.97 2.23 0.62", "Zn 62 (4 O) 3.82 13.2 11.0 11.4 11.2 0.90", "Zn 57 (5 O) 3.99 13.0 15.4 15.9 15.6 0.39"]}, "run_times": ["r²SCAN ground state, with core levels and field gradients, in VASP, 2 runs (162 atoms): 400 to 612 s each on 16 vCPUs (AMD EPYC, Intel Xeon).", "LAK ground state, with core levels and field gradients, in VASP (162 atoms): 850 s on 16 vCPUs (AMD EPYC).", "HSE06 ground state, with core levels and field gradients, in VASP (162 atoms): 2,865 s on 16 vCPUs (Intel Xeon)."]}